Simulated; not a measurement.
{"formula": "Tl2ZnSiTe4", "space_group": "I-42m", "property": "relaxed structure and formation energy", "method": {"name": "r²SCAN+rVV10", "program": "our DFT code"}, "notes": ["A learned potential took the relaxation's first steps, and DFT finished it. No distortion of lower symmetry was looked for, except any that an order of spins or orbitals brings, so the crystal may be unstable against one.", "The values with spin–orbit coupling rest on a further run, with no atom moved. All the others leave it out. In our tests on six compounds, our DFT code and VASP differed by 0.01 eV per atom on average in the coupling's effect on the formation energy.", "The hull is built from a list of measured and predicted phases of these elements, in the same method. Most of those were relaxed by a learned potential and then loosely by DFT, which in a few left the potential's cell as it was.", "Without spin–orbit coupling, which lowers free atoms of Tl, Pb, Bi and Po, the cohesive energy is too high.", "Our list of phases has no other structure of this formula, so none was compared.", "Its two gaps alone don't show whether spin–orbit coupling has inverted the bands.", "Without spin–orbit coupling, a narrow gap in r²SCAN+rVV10 of a compound of Sb, Te, Hg or Tl can be too wide as well as too narrow.", "With spin–orbit coupling a gap in r²SCAN+rVV10 is usually too narrow, unless the bands are inverted, so it needn't be nearer the real one than the gap without."], "values": {"formation_energy_eV_per_atom": -0.343, "energy_above_hull_meV_per_atom": 0, "cohesive_energy_eV_per_atom": 3.0, "band_gap_eV": 0.75, "gap_is_direct": true, "least_direct_gap_eV": 0.75, "density_g_per_cm3": 6.95, "volume_Å3_per_atom": 30.23, "magnetic_order": "none", "formation_energy_with_spin_orbit_eV_per_atom": -0.304, "band_gap_with_spin_orbit_eV": 0.52, "least_direct_gap_with_spin_orbit_eV": 0.55, "dimensions_of_bonding": 3, "is_polar": false, "nearest_neighbours_Å": {"Si–Te": 2.54, "Zn–Te": 2.68, "Tl–Tl": 3.39}, "neighbours": {"Tl": "2 Tl at 3.39 Å and 8 Te (4 at 3.53 and 4 at 3.63 Å)", "Zn": "4 Te at 2.68 Å [ZnTe₄ tetrahedron, angles 96 to 117°]", "Si": "4 Te at 2.54 Å [SiTe₄ tetrahedron, angles 102 to 113°]", "Te": "1 Si at 2.54 Å, 1 Zn at 2.68 Å (Si–Te–Zn 81°) and 4 Tl (2 at 3.53 and 2 at 3.63 Å)"}, "shortest_distances_of_other_pairs_Å": {"Zn–Si": 3.39}, "lowest_mixture_of_other_formulas": [{"formula": "Tl2SiTe3", "space_group": "Pnma", "share_of_atoms": 0.75, "formation_energy_eV_per_atom": -0.264, "structure_is_by_analogy": true}, {"formula": "ZnTe", "space_group": "F-43m", "share_of_atoms": 0.25, "formation_energy_eV_per_atom": -0.534, "structure_is_from": "the Materials Project"}], "energy_above_that_mixture_meV_per_atom": -12}, "structure": {"cell": {"a": 8.449, "c": 6.776}, "sites": [["Tl", "4c", 0, 0.5, 0], ["Zn", "2a", 0, 0, 0], ["Si", "2b", 0, 0, 0.5], ["Te", "8i", 0.1658, 0.1658, 0.2654]], "relaxed_in": "r²SCAN+rVV10", "before_relaxation": {"source": "a calculated one, made by putting other elements into a structure from the Materials Project or the Crystallography Open Database and relaxing it with the learned potential PET-OMat", "space_group": "I-42m", "cell": {"a": 8.612, "c": 6.892}, "sites": [["Tl", "4c", 0, 0.5, 0], ["Zn", "2a", 0, 0, 0], ["Si", "2b", 0, 0, 0.5], ["Te", "8i", 0.1637, 0.1637, 0.2669]]}}, "notes_on_the_results": {"notes": ["Through its 8 Te, Tl shares faces with 2 Tl, edges with 4 Tl, 2 Zn and 2 Si, and corners with 8 Tl, 4 Zn and 4 Si. Through its 4 Te, Zn shares edges with 4 Tl and 2 Si, and corners with 8 Tl. Through its 4 Te, Si shares edges with 4 Tl and 2 Zn, and corners with 8 Tl.", "The formation energy is relative to hcp Tl, hcp Zn, diamond Si and trigonal Te.", "The relaxed crystal is itself among the listed phases, one from our own calculations.", "No moments survive from a start with parallel spins.", "The band gap is direct, at the zone-boundary point k = (1, 0, 0). The valence bands are as high at a point near k = (0, 0, 0.79), to within 0.01 eV. Here k is in the reciprocal axes of the conventional cell."], "on_the_method": {"known_error": "On compounds with a large volume per atom in our tests, it missed measured formation enthalpies by 0.06 eV per atom and volumes by 1.7% on average. Its competing phases and elements may have used any of our builds. Put on one zero, their energies agreed within 0.13 meV per atom in nine of ten, but about one magnetic run in fifty ended in another state."}}, "run_times": {"relaxation_and_ground_state": ["Our DFT code, r²SCAN+rVV10 single point, 3 runs (8 atoms): from 7 s (45 k-points) to 19 s (6×6×6 k-mesh) on 4 vCPUs, summing to 39 s.", "Our DFT code, r²SCAN+rVV10 relaxation, 2 runs (8 atoms): 14 s (45 k-points, 6 steps) and 24 s (96 k-points, 5 steps) on 4 vCPUs.", "Our DFT code, r²SCAN+rVV10 relaxation (8 atoms, 192 k-points, 4 steps): 9 s on 16 vCPUs (AMD EPYC).", "Our DFT code, r²SCAN+rVV10 single point with band energies, 2 runs (8 atoms, 96 k-points): 9 s (bands at 8 k-points) and 14 s (bands at 59 k-points) on 4 vCPUs (AMD EPYC).", "Our DFT code, r²SCAN+rVV10+SOC single point with band energies, 2 runs (8 atoms, 45 k-points): 11 s (bands at 11 k-points) and 16 s (with a search for the band edges over many further k-points) on 16 vCPUs (AMD EPYC).", "Together these used 16 vCPU-minutes."]}}